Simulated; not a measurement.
{"formula": "HgSe", "space_group": "P3_221", "property": "Seebeck coefficient against doping and temperature", "of": {"carriers": "holes"}, "method": {"name": "Boltzmann equation at a constant relaxation time, on HSE06's bands with spin–orbit coupling, as our own script fitted them to its levels and r²SCAN's", "program": "The DFT code and BoltzTraP2 26.3.1", "known_error": "In our only tests with gaps over 1 eV in r²SCAN, on three oxides and TiCoSb, whose gaps reach 2.2 eV, it fell short of all 14 measured coefficients, typically by a third. Our checks add no k-points between the lines that a note describes, so a value can occasionally be off by several times what they show, above all where many bands cross near an edge, as in a supercell."}, "notes": ["Each mass is that of one parabolic band with as many holes and the same conductivity or Seebeck coefficient.", "The values without an axis are for grains of all orientations side by side.", "While one sign of carrier conducts, the coefficient depends on how the relaxation time changes with energy, and not on its length. The second set of values has scattering in proportion to the density of states, which in doped crystals missed measurements by more, nearly always falling short, and sometimes had the wrong sign.", "Doping only moves the Fermi level in the static crystal's bands, which is crude at 10²¹ per cm³. Phonon drag and polarons are left out, and whether the crystal can be so doped or so heated isn't calculated.", "The remaining notes are on the crystal's structure and ground state.", "Without spin–orbit coupling, a narrow gap in r²SCAN+rVV10 of a compound of Sb, Te, Hg or Tl can be too wide as well as too narrow."], "caution": "Some of these results are doubtful; see the notes after them.", "structure": {"cell": {"a": 4.299, "c": 9.793}, "sites": [["Hg", "3a", 0.3041, 0, "2/3"], ["Se", "3b", 0.4857, 0, "1/6"]], "relaxed_in": "r²SCAN+rVV10", "starting_structure": "a calculated one from the Materials Project"}, "values": {"net_doping_per_cm3": [1e+18, 1e+19, 1e+20, 1e+21], "seebeck_coefficient_microvolt_per_K": {"300 K": [621, 422, 226, 60], "600 K": [692, 493, 296, 115], "900 K": [735, 538, 341, 154]}, "seebeck_coefficient_with_scattering_by_density_of_states_microvolt_per_K": {"300 K": [598, 400, 204, 35], "600 K": [661, 462, 265, 84], "900 K": [673, 502, 305, 118]}, "seebeck_coefficient_by_axis_microvolt_per_K": {"a": {"300 K": [619, 421, 224, 55], "600 K": [687, 489, 291, 110], "900 K": [731, 534, 336, 150]}, "c": {"300 K": [635, 437, 244, 84], "600 K": [721, 523, 326, 139], "900 K": [756, 564, 366, 169]}}, "conductivity_over_relaxation_time_1e18_per_ohm_m_s": {"300 K": [0.02, 0.2, 2.1, 21], "600 K": [0.021, 0.21, 2.1, 20], "900 K": [0.02, 0.2, 2.0, 19]}, "conductivity_over_relaxation_time_by_axis_1e18_per_ohm_m_s": {"a": {"300 K": [0.027, 0.27, 2.7, 26], "600 K": [0.027, 0.27, 2.7, 25], "900 K": [0.025, 0.25, 2.5, 24]}, "c": {"300 K": [0.0068, 0.069, 0.71, 9.7], "600 K": [0.0084, 0.085, 0.86, 10], "900 K": [0.0094, 0.094, 0.95, 10]}}, "undoped_seebeck_coefficient_microvolt_per_K": {"900 K": -460}, "undoped_seebeck_coefficient_with_scattering_by_density_of_states_microvolt_per_K": {"900 K": -801}, "undoped_seebeck_coefficient_by_axis_microvolt_per_K": {"a": {"900 K": -307}, "c": {"900 K": -699}}, "undoped_conductivity_over_relaxation_time_1e18_per_ohm_m_s": {"900 K": 0.0016}, "undoped_conductivity_over_relaxation_time_by_axis_1e18_per_ohm_m_s": {"a": {"900 K": 0.0015}, "c": {"900 K": 0.0019}}, "undoped_carriers_of_each_sign_per_cm3": {"900 K": 1.7e+16}, "fermi_level_below_the_valence_band_top_eV": {"300 K": [-0.13, -0.07, 0.0, 0.14], "600 K": [-0.3, -0.18, -0.05, 0.13], "900 K": [-0.49, -0.31, -0.13, 0.1]}, "conductivity_mass_in_electron_masses": {"300 K": [1.4, 1.4, 1.4, 1.4], "600 K": [1.4, 1.4, 1.4, 1.4], "900 K": [1.4, 1.4, 1.4, 1.5]}, "seebeck_mass_in_electron_masses": {"300 K": [2.7, 2.7, 2.6, 2.0], "600 K": [2.3, 2.3, 2.3, 2.1], "900 K": [2.2, 2.2, 2.2, 2.1]}, "highest_power_factor_over_relaxation_time_1e10_W_per_m_K2_s": {"300 K": 12, "600 K": 27, "900 K": 45}, "doping_at_that_power_factor_per_cm3": {"300 K": 2e+20, "600 K": 6e+20, "900 K": 1e+21}, "seebeck_coefficient_at_that_power_factor_microvolt_per_K": {"300 K": 154, "600 K": 155, "900 K": 154}, "gap_of_these_bands_eV": 1.4}, "ground_state": {"method": "r²SCAN+rVV10", "program": "dft", "energy_above_hull_meV_per_atom": 0, "magnetic_order": "none"}, "notes_on_the_results": {"notes": ["The bands are r²SCAN's, corrected by a fit to HSE06's own levels at 37 k-points. Near the edges the fit misses a point that is left out of it by about 6 meV, on average.", "The bands have a gap of 1.40 eV, against a gap of 1.03 eV in r²SCAN with spin–orbit coupling.", "Within 0.3 eV of their top, the valence bands have maxima at a point near k = (0.05, 0, 0.44) (one valley, with one spin), at Γ (one valley, with one spin, 0.02 eV lower), at A (one valley, 0.04 eV lower) and at A (one valley, with one spin, 0.21 eV lower). Here k is in the reciprocal axes of the conventional cell. Valleys with a barrier of under 15 meV between them count as one. Where the coupling parts the spins, a valley that is named for a point may lie beside it. Where two bands cross, the interpolation can make the crossing look like a valley.", "The sums count the calculated bands' states within 1.2 eV of the band edges, with BoltzTraP2's limit on the Fermi function's argument (fd._FD_XMAX) set to 60. For the second set, our script finds the mean squared velocity at each energy in bins of 0.005 meV, on up to eight randomly shifted k-meshes.", "BoltzTraP2 interpolated the bands from 435 k-points that symmetry leaves distinct, and misses further points near the edges by about 1 meV. The crystal's lattice planes lie up to 9.8 Å apart, so each k-point near a band edge was put on a line of 12 across the zone, at right angles to those planes. As a check, the sums were repeated with lines of half as many, and with a Fourier series that is smoother from one line to the next, each time with other random shifts. That changes the given tables of Seebeck coefficients and conductivities by 2% or less, with a coefficient's size taken as at least 86 μV/K and at most 500.", "At 900 K and light doping, the undoped crystal's own electrons and holes shrink the second set's values. Those values then hang on the gap.", "The undoped values hang on the gap, and the coefficient above all on the assumption that electrons and holes have the same relaxation time. At 900 K they hold only for a perfect crystal, since a real one's defects can outnumber so few carriers. At 300 and 600 K so few carriers cross the gap that they aren't given.", "The highest power factor is sought among the dopings of 10¹⁷ to 10²¹ per cm³ that give the coefficient the carriers' own sign, and leave the Fermi level within 0.5 eV of the gap. At 900 K it is still rising at one of those limits."]}, "run_times": {"this_property": ["r²SCAN single point, 2 runs (6 atoms): 6 s (81 k-points) and 8 s (243 k-points) on 4 vCPUs.", "r²SCAN single point with band energies, 4 runs (6 atoms, 81 k-points): from 3 s (bands at 19 k-points) to 16 s (bands at 69 k-points) on 4 vCPUs, summing to 34 s.", "r²SCAN+SOC single point with band energies, 5 runs (6 atoms, 81 k-points): from 14 s (bands at 31 k-points) to 28 s (bands at 132 k-points) on 16 vCPUs, summing to 1.9 min.", "r²SCAN+SOC single point with band energies, 2 runs (6 atoms, 81 k-points): 20 s (bands at 7 k-points) and 22 s (bands at 14 k-points) on 4 vCPUs (AMD EPYC).", "Gaussian-process model of a hybrid's correction to the bands, 3 runs: 1 to 2 s each on 4 vCPUs (AMD EPYC), summing to 4 s.", "HSE06+SOC single point with band energies, 2 runs (6 atoms, 36 k-points, light settings): 2.1 min (bands at 12 k-points) and 2.8 min (bands at 18 k-points) on 16 vCPUs (AMD EPYC).", "BoltzTraP2, band interpolation and Boltzmann transport, 3 runs (6 atoms, 12 bands): from 14 s (435 irreducible k-points) to 17 s (285 irreducible k-points) on 4 vCPUs (AMD EPYC), summing to 46 s.", "BoltzTraP2, band interpolation and search for valleys (6 atoms, 12 bands, 176 irreducible k-points): 4 s on 4 vCPUs (AMD EPYC).", "Together these used 2.0 vCPU-hours."]}}